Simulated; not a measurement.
{"formula": "BaSi2B2O8", "space_group": "Pnma", "property": "Bader charges", "method": {"name": "r²SCAN, with Bader's analysis of the density", "program": "our DFT code", "known_error": "In our tests on over 100 crystals, our DFT code's and VASP's mean charges of an element differed by 0.01 e in the median, and by about 0.3 e at most, in perchlorates, where our DFT code's match a calculation with all the electrons."}, "notes": ["Sites are numbered by element in the order of the structure's list, and are given only where an element's atoms differ by 0.05 e or more.", "A Bader charge is not an oxidation state: in a salt it's usually smaller, and in an alloy it also counts how the atoms share the space.", "Our own script averages the atoms' charges, and gives any maximum of the density on a bond between two like atoms of a non-metal or metalloid to those atoms.", "The remaining notes are on the crystal's structure and ground state.", "The gap in r²SCAN is typically 20 to 30% too narrow, by our tests."], "values": {"mean_charges_e": {"Ba": 1.69, "Si": 3.34, "B": 2.46, "O": -1.66}, "charges_of_unlike_sites_e": {"O1": -1.63, "O2": -1.69, "O3": -1.67, "O4": -1.65, "O5": -1.66}, "mean_basin_volumes_Å3": {"Ba": 24.5, "Si": 2.7, "B": 1.1, "O": 14.9}}, "structure": {"cell": {"a": 8.162, "b": 8.205, "c": 9.065}, "sites": [["Ba", "4c", 0.1118, 0.25, 0.0825], ["Si", "8d", 0.0739, 0.0668, 0.6891], ["B", "8d", 0.2278, 0.0868, 0.4106], ["O", "4c", 0.2887, 0.25, 0.3782], ["O", "4c", 0.4973, 0.25, 0.8113], ["O", "8d", 0.0692, 0.0649, 0.3387], ["O", "8d", 0.1475, 0.0305, 0.8524], ["O", "8d", 0.2199, 0.0487, 0.5692]], "relaxed_in": "r²SCAN", "starting_structure": "a measured one from the Crystallography Open Database"}, "ground_state": {"method": "r²SCAN", "program": "our DFT code", "energy_above_hull_meV_per_atom": 0, "magnetic_order": "none"}, "run_times": {"this_property": ["Our DFT code, r²SCAN single point with Bader charges (52 atoms, 72 k-points): 51 s on 16 vCPUs (AMD EPYC)."]}}